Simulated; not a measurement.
{"material": "ZnO with Mg on 16.7% of the cation sites, as a (0001) film at -3% biaxial strain", "series": ["ZnO with 8 Mg on cation sites, in a cell of 48 formula units, as a film: the strain changes", "ZnO with n Mg on cation sites, in a cell of 48 formula units, as a film at -3% strain: the number n changes"], "method": "Plane-wave PAW DFT in our DFT code, with static nuclei, in a neutral periodic cell of 48 formula units, Zn40Mg8O48. Structures were searched with the learned potential PET-MAD, which also proposed the steps, and relaxed on r²SCAN+rVV10's forces at the k-point (¼, ¼, ¼). Values in r²SCAN, PBEsol and LDA are each relaxed again in that functional, on its own lattice, and HSE06's are single points on the r²SCAN+rVV10 structures. Energies, gaps and charges are taken on four k-points that include Γ, after a search for lower electronic states, which also tries spin in the main method, and in the others if the gap is narrow. A gap is between the last filled and the first empty level there, a defect's included. The smooth cutoff is centred at 570 eV, or 510 eV in HSE06. The film is a bulk cell with no surfaces, whose plane is held at this strain from the same composition's stress-free wurtzite phase (positive is tensile). Its height is free. The cations are in one fixed quasi-random arrangement. VASP 6.6.1 repeated the r²SCAN+rVV10 points at (¼, ¼, ¼) and 600 eV. Coordinations are Hoppe's effective ones, with their weighted bond lengths. The dopants' and vacancies' sites aren't searched again in the reversed state, so it can differ in energy. Uniform reversal is a climbing elastic band on which the columns of atoms along c are held in step. The atoms are otherwise free. A barrier is its top over the starting state. That top wasn't tested for a second unstable direction, so a lower way may lie beside it. The polarisation is half the charge that a reversal moves along c, by Berry phases. Those phases, and the images' and the reversed state's energies, are at (¼, ¼, ¼). The steepest slope is the field along c at which the band's own path would run downhill throughout. Nothing is relaxed in a field, so it only estimates the intrinsic coercive field. Real films switch by nuclei and moving walls, at lower fields. The free path holds no atoms, and its barrier depends on the cell's size. It was searched with PET-MAD, on which its way between the saddles rests. The other methods have only the saddle that is highest in the main one.", "known_errors": ["The checks against measurements give mean differences, for r²SCAN+rVV10 unless another method is named. Our marks were set beforehand. A value's is in brackets, and changes between compositions or stresses have to be within 50% of their size, with 80% going the right way.", "The polarisation, against the remanent one of AlScN, AlBN, AlYN, AlGdN, GaScN and ZnMgO films: 7% off on 15 values (mark 10%); the changes are 37% off; 6 of 6 go the right way. This met our marks.", "The steepest slope of a uniform reversal's energy against its polarisation, in stress-free cells, against alloy films' coercive fields: 4.0 times as large on 9 values (mark 50%). This missed our marks. In clamped AlScN it's 6 times. Films switch by nuclei and moving walls.", "That slope's relative changes, against those of coercive fields: the changes are 39% off; 12 of 14 go the right way. This met our marks.", "Barriers have no measured values. Other dopants weren't checked, nor the effects of vacancies.", "VASP's r²SCAN+rVV10 differs by 1% on 6 barriers (of 228 meV per formula unit on average).", "In undoped crystals, on 24 barriers (of 409 meV per formula unit on average), the differences from the RPA are 3% for r²SCAN+rVV10, 4% for r²SCAN, 8% for PBEsol, 4% for LDA and 2% for HSE06.", "The free path is searched twice, the second time harder, and the lower sound one is kept. ", "Our DFT code warns that the Berry phases' mesh is coarse, but 2×2×4 k-points changed 7 polarisations by 0.2% at most.", "Another quasi-random arrangement of the dopants changed 12 uniform barriers by 4% on average, and 19 meV per formula unit at most."], "doubts": ["Some of these results are doubtful; see the notes after them."], "starting_state": {"r²SCAN+rVV10": {"a_A": 3.135, "c_A": 5.336, "c_over_a": 1.702, "mean_u": 0.3657, "least_and_most_buckling_of_a_column_A": [0.71, 0.72], "volume_per_cation_site_A3": 22.71, "by_element": {"Zn": {"coordination": 4.0, "bond_A": 1.95, "bader_charge_e": 1.28}, "Mg": {"coordination": 4.0, "bond_A": 1.937, "bader_charge_e": 1.73}, "O": {"coordination": 4.0, "bond_A": 1.948, "bader_charge_e": -1.36}}, "mean_stress_in_the_plane_GPa": -6.9}, "gap_eV": {"r²SCAN+rVV10": 1.59, "HSE06": 2.92}}, "uniform_reversal": {"by the layered hexagonal structure": {"motion": "Each buckled layer flattens, and buckles the other way.", "barrier_meV_per_formula_unit": {"r²SCAN+rVV10": 379.3, "r²SCAN": 367.1, "PBEsol": 346.3, "HSE06": 385.4, "r²SCAN+rVV10 in VASP": 382.8}, "polarisation_uC_per_cm2": {"r²SCAN+rVV10": 97.6, "r²SCAN": 96.7, "PBEsol": 97.4, "LDA": 100.5}, "steepest_slope_as_a_field_there_and_back_MV_per_cm": {"r²SCAN+rVV10": [51.5, 49.0], "PBEsol": [48.8, 47.2]}, "reversed_state's_energy_meV_per_formula_unit": {"r²SCAN+rVV10": -0.1, "r²SCAN": -0.1, "PBEsol": -0.1, "LDA": -0.1}, "no_field": "In r²SCAN and LDA the band takes another way, or is too irregular for one.", "r²SCAN+rVV10": {"anions'_mean_travel_against_the_cations_A": 1.433, "effective_charge_of_an_anion_over_that_travel_e": -1.93, "images": {"charge_switched_uC_per_cm2": [0.0, 0.9, 5.3, 20.5, 41.8, 61.9, 79.0, 92.3, 99.0, 124.5, 147.9, 171.5, 189.2, 194.4, 195.3], "energy_meV_per_formula_unit": [0.0, 9.7, 45.1, 133.3, 259.6, 344.1, 375.0, 379.6, 379.6, 365.7, 288.6, 152.2, 47.6, 9.8, -0.1], "largest_force_left_eV_per_A": 0.08}}, "top": {"r²SCAN+rVV10": {"a_A": 3.135, "c_A": 5.437, "c_over_a": 1.734, "mean_u": 0.5022, "least_and_most_buckling_of_a_column_A": [-0.01, -0.01], "volume_per_cation_site_A3": 23.13, "by_element": {"Zn": {"coordination": 3.3, "bond_A": 1.878, "bader_charge_e": 1.26}, "Mg": {"coordination": 4.1, "bond_A": 1.941, "bader_charge_e": 1.74}, "O": {"coordination": 3.3, "bond_A": 1.885, "bader_charge_e": -1.34}}, "mean_stress_in_the_plane_GPa": -15.5}, "gap_eV": {"r²SCAN+rVV10": 1.45, "HSE06": 2.75}}}}, "lowest_free_path_found": {"search": "PET-MAD relaxed 10 paths, towards 1 reversed state. The one that was kept, by its r²SCAN+rVV10 top, began as the route by the layered hexagonal structure, taken by single columns. It has 22 high summits in PET-MAD, of which r²SCAN+rVV10 refined 1.", "barrier_meV_per_formula_unit": {"r²SCAN+rVV10": 75.0, "r²SCAN": 67.8, "PBEsol": 65.4, "LDA": 74.8, "HSE06": 61.0, "r²SCAN+rVV10 in VASP": 75.8}, "r²SCAN+rVV10": {"barrier_eV_per_cell": 3.6, "barrier_over_the_lowest_uniform_one": 0.2, "columns_at_the_top": {"under a fifth of the way": 10, "on their way": 1, "over four fifths of the way": 13}}, "top": {"r²SCAN+rVV10": {"a_A": 3.135, "c_A": 5.476, "c_over_a": 1.747, "mean_u": 0.5187, "least_and_most_buckling_of_a_column_A": [-0.79, 0.8], "volume_per_cation_site_A3": 23.3, "by_element": {"Zn": {"coordination": 3.9, "bond_A": 1.942, "bader_charge_e": 1.28}, "Mg": {"coordination": 4.0, "bond_A": 1.932, "bader_charge_e": 1.73}, "O": {"coordination": 3.9, "bond_A": 1.94, "bader_charge_e": -1.36}}, "mean_stress_in_the_plane_GPa": -7.9}, "gap_eV": {"r²SCAN+rVV10": 1.54, "HSE06": 2.9}}}, "changes": {"from": "ZnO with Mg on 16.7% of the cation sites, as a (0001) film at 0% biaxial strain", "the barrier to uniform reversal by the layered hexagonal structure, in meV per formula unit": {"r²SCAN+rVV10": 153.7, "r²SCAN": 141.5, "PBEsol": 124.9, "HSE06": 124.8, "methods_agree_on_the_sign": "yes among these, but there is no value in LDA"}, "the barrier on the lowest free path found, in meV per formula unit": {"r²SCAN+rVV10": 10.9, "r²SCAN": 9.1, "PBEsol": 8.3, "LDA": 10.4, "HSE06": 6.5, "methods_agree_on_the_sign": "yes"}, "the polarisation that reverses by the layered hexagonal structure, in μC/cm²": {"r²SCAN+rVV10": 13.5, "r²SCAN": 13.1, "PBEsol": 13.2, "LDA": 13.9, "methods_agree_on_the_sign": "yes"}}, "r²SCAN+rVV10_structure_at_the_top_by_the_layered_hexagonal_structure": {"cell_A": [[9.404, 0.0, 0.0], [0.0, 10.859, 0.0], [0.0, 0.0, 10.874]], "fractional_positions": {"Zn": "0.9964 0.9969 0.9484; 0.1662 0.2402 0.9318; 0.0087 0.1571 0.1982; 0.1809 0.4064 0.2290; 0.9953 0.9972 0.4799; 0.1698 0.2554 0.4643; 0.9937 0.1818 0.6839; 0.1725 0.4246 0.7280; 0.0020 0.4972 0.9673; 0.1673 0.7496 0.0293; 0.9914 0.6585 0.2246; 0.1542 0.9137 0.2455; 0.9992 0.4954 0.4780; 0.1575 0.7508 0.4696; 0.0100 0.6811 0.7587; 0.1713 0.9273 0.7128; 0.3193 0.9750 0.9497; 0.4934 0.2521 0.9535; 0.3310 0.1513 0.1707; 0.4985 0.3994 0.2324; 0.5026 0.2579 0.4616; 0.3388 0.1650 0.7134; 0.3258 0.5012 0.9880; 0.5025 0.7475 0.9784; 0.4955 0.9078 0.2105; 0.5086 0.7515 0.4611; 0.5075 0.9292 0.6654; 0.8359 0.2574 0.9581; 0.6680 0.1560 0.1591; 0.6756 0.0083 0.4417; 0.8390 0.2442 0.4063; 0.6715 0.1844 0.7098; 0.8352 0.4318 0.7106; 0.6569 0.5032 0.0033; 0.8294 0.7514 0.9690; 0.8179 0.9117 0.2029; 0.6787 0.4805 0.4701; 0.8296 0.7431 0.4951; 0.6651 0.6721 0.7288; 0.8286 0.9231 0.7120", "Mg": "0.3344 0.0102 0.4413; 0.5031 0.4265 0.7445; 0.3322 0.6526 0.2745; 0.3432 0.4967 0.5105; 0.3355 0.6861 0.7177; 0.6520 0.9962 0.9272; 0.8406 0.4134 0.1999; 0.6690 0.6612 0.2457", "O": "0.9779 0.9985 0.2477; 0.1650 0.2496 0.1639; 0.0007 0.1709 0.4751; 0.1632 0.4152 0.5220; 0.0025 0.0072 0.6828; 0.1696 0.2495 0.7345; 0.9875 0.1629 0.9092; 0.1732 0.4129 0.9373; 0.0214 0.4958 0.1869; 0.1671 0.7398 0.2233; 0.0038 0.6602 0.5184; 0.1635 0.9160 0.4363; 0.9992 0.5072 0.7606; 0.1800 0.7720 0.7778; 0.0025 0.6718 0.9671; 0.1520 0.9251 0.0242; 0.3344 0.9974 0.2483; 0.4965 0.2477 0.1594; 0.3360 0.1841 0.4183; 0.5217 0.4083 0.5414; 0.3267 0.0099 0.6450; 0.4981 0.2514 0.7579; 0.3306 0.1454 0.9680; 0.4934 0.4273 0.9377; 0.3407 0.4759 0.3023; 0.4981 0.7490 0.2666; 0.3291 0.6664 0.4635; 0.5078 0.9255 0.4742; 0.3386 0.5177 0.6985; 0.5085 0.7556 0.6752; 0.3420 0.6630 0.0310; 0.4829 0.8979 0.9040; 0.6538 0.9787 0.1337; 0.8344 0.2378 0.2136; 0.6578 0.1710 0.4047; 0.8463 0.4212 0.4000; 0.6599 0.0166 0.7374; 0.8244 0.2726 0.6531; 0.6703 0.1665 0.9663; 0.8322 0.4170 0.0128; 0.6578 0.4920 0.2022; 0.8390 0.7539 0.2635; 0.6718 0.6486 0.4416; 0.8211 0.9159 0.5024; 0.6777 0.5105 0.7734; 0.8371 0.7495 0.7028; 0.6698 0.6778 0.0351; 0.8307 0.9123 0.9147"}}, "notes_on_the_results": {"doubts": ["In LDA the band by the layered hexagonal structure settled on another way than in r²SCAN+rVV10, so its top (377.0 meV per formula unit) isn't counted as this route's barrier."]}, "run_times": ["one route's r²SCAN+rVV10 relaxations and elastic bands in our DFT code, with starts and steps from PET-MAD (96 atoms): 5,136 s on 8 vCPUs (Intel Xeon).", "a search for paths with PET-MAD, and its r²SCAN+rVV10 saddles in our DFT code, 2 runs (96 atoms): 5,267 to 7,633 s each on 8 vCPUs (AMD EPYC, Intel Xeon).", "r²SCAN+rVV10 single points in our DFT code, with a search for lower electronic states and Bader charges (96 atoms): 366 s on 8 vCPUs (AMD EPYC).", "the phases, bands and saddle relaxed again in r²SCAN, in our DFT code, with steps from PET-MAD (96 atoms): 855 s on 8 vCPUs (Intel Xeon).", "r²SCAN single points in our DFT code, with a search for lower electronic states (96 atoms): 91 s on 8 vCPUs (AMD EPYC).", "the phases, bands and saddle relaxed again in PBEsol, in our DFT code, with steps from PET-MAD (96 atoms): 601 s on 8 vCPUs (AMD EPYC).", "PBEsol single points in our DFT code, with a search for lower electronic states (96 atoms): 64 s on 8 vCPUs (AMD EPYC).", "the phases, bands and saddle relaxed again in LDA, in our DFT code, with steps from PET-MAD (96 atoms): 6,300 s on 8 vCPUs (Intel Xeon).", "LDA single points in our DFT code, with a search for lower electronic states (96 atoms): 90 s on 8 vCPUs (Intel Xeon).", "HSE06 single points in our DFT code, with a search for lower electronic states (96 atoms): 896 s on 16 vCPUs (Intel Xeon).", "r²SCAN+rVV10 single points in our DFT code, with a search for lower electronic states and Berry phases (96 atoms): 294 s on 8 vCPUs (Intel Xeon).", "r²SCAN single points in our DFT code, with a search for lower electronic states and Berry phases (96 atoms): 205 s on 8 vCPUs (AMD EPYC).", "PBEsol single points in our DFT code, with a search for lower electronic states and Berry phases (96 atoms): 208 s on 8 vCPUs (Intel Xeon).", "LDA single points in our DFT code, with a search for lower electronic states and Berry phases (96 atoms): 341 s on 8 vCPUs (Intel Xeon)."]}